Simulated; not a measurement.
{"formula": "Sc6AuAs2Se3", "space_group": "C2/m", "property": "relaxed structure and formation energy", "method": {"name": "r²SCAN", "program": "our DFT code", "known_error": "On compounds other than oxides and halides in our tests, it missed measured formation enthalpies by 0.06 eV per atom and volumes by 1.6% on average. Its competing phases and elements may have used any of our builds. Put on one zero, their energies agreed within 0.13 meV per atom in nine of ten, but about one magnetic run in fifty ended in another state."}, "notes": ["A learned potential took the relaxation's first steps, and DFT finished it. No distortion of lower symmetry was looked for, except any that an order of spins or orbitals brings, so the crystal may be unstable against one.", "The values with spin–orbit coupling rest on a further run, with no atom moved. All the others leave it out. In our tests on six compounds, our DFT code and VASP differed by 0.01 eV per atom on average in the coupling's effect on the formation energy.", "The hull is built from a list of measured and predicted phases of these elements, in the same method. Most of those were relaxed by a learned potential and then loosely by DFT, which in a few left the potential's cell as it was.", "In our tests the cohesive energies of 22 transition metals missed by 0.4 eV per atom on average, and a compound carries its elements' errors in proportion.", "The states at the Fermi level are averaged over about 0.1 eV.", "A label such as Sc1 counts that element's sites, in the structure's order.", "Our list of phases has no other structure of this formula, so none was compared."], "values": {"formation_energy_eV_per_atom": -1.581, "energy_above_hull_meV_per_atom": 46, "cohesive_energy_eV_per_atom": 4.99, "band_gap_eV": 0.0, "states_at_fermi_level_per_eV_per_atom": 0.47, "unenhanced_sommerfeld_coefficient_mJ_per_K2_per_mol_of_atoms": 1.11, "density_g_per_cm3": 5.7, "volume_Å3_per_atom": 20.71, "magnetic_order": "none", "formation_energy_with_spin_orbit_eV_per_atom": -1.592, "band_gap_with_spin_orbit_eV": 0.0, "states_at_fermi_level_with_spin_orbit_per_eV_per_atom": 0.41, "dimensions_of_bonding": 3, "is_polar": false, "nearest_neighbours_Å": {"Sc–As": 2.69, "Sc–Se": 2.72, "Sc–Au": 2.74}, "neighbours": {"Sc1": "2 As at 2.71 Å, 3 Se (1 at 2.72 and 2 at 2.80 Å) and 1 Au at 2.75 Å", "Sc2": "3 As at 2.69 Å and 3 Se (2 at 2.79 and 1 at 2.83 Å) [ScAs₃Se₃ octahedron]", "Sc3": "1 As at 2.72 Å, 2 Au at 2.74 Å and 3 Se (2 at 2.75 and 1 at 2.79 Å) [ScAsSe₃, with angles of 89, 91 and 179°]", "Au": "6 Sc (4 at 2.74 and 2 at 2.75 Å) [octahedron]", "As": "6 Sc (3 at 2.69, 2 at 2.71 and 1 at 2.72 Å)", "Se1 and Se2": "6 Sc at 2.72 to 2.83 Å"}, "shortest_distances_of_other_pairs_Å": {"Sc–Sc": 3.71, "Au–Au": 3.84}, "lowest_mixture_of_other_formulas": [{"formula": "Sc2AsSe", "space_group": "P6_3/mmc", "share_of_atoms": 0.667, "formation_energy_eV_per_atom": -1.767, "structure_is_from": "Alexandria"}, {"formula": "ScSe", "space_group": "P6_3/mmc", "share_of_atoms": 0.167, "formation_energy_eV_per_atom": -1.836, "structure_is_by_analogy": true}, {"formula": "ScAu", "space_group": "Cmcm", "share_of_atoms": 0.167, "formation_energy_eV_per_atom": -0.86, "structure_is_by_analogy": true}], "energy_above_that_mixture_meV_per_atom": 46}, "structure": {"cell": {"a": 17.035, "b": 3.841, "c": 7.841, "beta": 104.32}, "sites": [["Sc", "4i", 0.1664, 0, 0.0884], ["Sc", "4i", 0.1715, 0, 0.5746], ["Sc", "4i", 0.4995, 0, 0.75], ["Au", "2a", 0, 0, 0], ["As", "4i", 0.3346, 0, 0.6685], ["Se", "2c", 0, 0, 0.5], ["Se", "4i", 0.3315, 0, 0.1698]], "relaxed_in": "r²SCAN", "before_relaxation": {"source": "a calculated one from the Alexandria database", "space_group": "C2/m", "cell": {"a": 17.028, "b": 3.857, "c": 7.857, "beta": 103.92}, "sites": [["Sc", "4i", 0.1687, 0, 0.0915], ["Sc", "4i", 0.1711, 0, 0.5761], ["Sc", "4i", 0.4986, 0, 0.7453], ["Au", "2a", 0, 0, 0], ["As", "4i", 0.3343, 0, 0.6675], ["Se", "2c", 0, 0, 0.5], ["Se", "4i", 0.3327, 0, 0.168]]}}, "notes_on_the_results": {"notes": ["Through its 2 As and 3 Se, Sc1 shares edges with 8 Sc, and corners with 9 Sc (Sc–As/Se–Sc 88 to 180°). Through its 3 As and 3 Se, Sc2 shares edges with 12 Sc, and corners with 6 Sc (Sc–As/Se–Sc 177 to 180°). Through its 1 As and 3 Se, Sc3 shares edges with 5 Sc, and corners with 10 Sc (Sc–Se/As–Sc 88 to 180°). That count leaves out Au.", "The formation energy is relative to hcp Sc (ferromagnetic in r²SCAN, unlike the real metal; the moments lower that metal by about 40 meV per Sc atom), fcc Au, black As (not its usual form) and trigonal Se.", "The ScSe in the mixture lies 33 meV per atom below a measured form, which is in space group Fm-3m (COD 1537916).", "The ScAu in the mixture lies 5 meV per atom below a measured form, which is in space group Pm-3m (COD 1510291).", "No lower state came from starting with parallel or opposed spins."]}, "run_times": {"relaxation_and_ground_state": ["The learned potential PET-MAD, first guess at the structure, which DFT may not use (12 atoms): 12 s on 4 vCPUs (AMD EPYC).", "Our DFT code, r²SCAN single point, 4 runs (12 atoms): from 12 s (135 k-points, light settings) to 34 s (36 k-points, spin-polarised) on 4 vCPUs (AMD EPYC), summing to 79 s.", "Our DFT code, r²SCAN single point, 9 runs: from 9 s (12 atoms, 135 k-points, spin-polarised, light settings) to 33 s (24 atoms, 80 k-points, spin-polarised, light settings) on 16 vCPUs (AMD EPYC), summing to 2.3 min.", "Our DFT code, r²SCAN relaxation (12 atoms, 160 k-points, 5 steps): 15 s on 16 vCPUs (AMD EPYC).", "Our DFT code, r²SCAN single point with band energies (12 atoms, 200 k-points, bands at 282 k-points): 16 s on 16 vCPUs (AMD EPYC).", "Our DFT code, r²SCAN single point with density of states (12 atoms, 80 k-points, 640-point k-mesh for the density of states): 19 s on 16 vCPUs (AMD EPYC).", "Our DFT code, r²SCAN+SOC single point with density of states (12 atoms, 80 k-points, 640-point k-mesh for the density of states): 47 s on 16 vCPUs (AMD EPYC).", "Together these used 69 vCPU-minutes."]}}